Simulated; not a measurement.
{"formula": "Na2PtSe2", "space_group": "Cmc2_1", "property": "point defect", "of": {"defect": "Mg on Na's site", "site": ["Na", "4a", 0, 0.0618, 0]}, "method": {"name": "r²SCAN supercell at one k-point, searched from several starting structures in PBEsol, corrected for its size, and set against HSE06's band edges", "program": "VASP 6.6.1, with our DFT code for the band edges and the permittivity, and pydefect 0.10.1 for the correction"}, "notes": ["Charges from +1 to −1 were calculated, in a supercell of 50 atoms whose images lie 10.7 Å apart. There, at one mean-value k-point, away from Γ, VASP relaxed twelve defect structures with PBEsol, and then, with r²SCAN, the best at each charge that the defect held. A relaxation stops, often at its first step in the second functional, once it is predicted to gain under 4 meV more in the first or 8 meV in the second, and that gain is counted. One that runs out of steps may have up to 50 meV left. The size correction (after Kumagai and Oba) uses a static permittivity of 7.9 to 16.2 by axis. Of two sites it is on the one that is lowest at a charge of +1, by 0.42 eV in PBEsol. Its other charges were started only there, and on another site its levels may differ.", "This Mg has its usual valence at a charge of +1, so at −1 the last electrons may be trapped on the host's atoms beside it, or lie in its own 3s shell. Only the nearest neighbours are listed, so longer bonds may be left out.", "The remaining notes are on the crystal's structure and ground state.", "The gap in r²SCAN is typically 20 to 30% too narrow, by our tests."], "structure": {"cell": {"a": 3.709, "b": 10.748, "c": 11.309}, "sites": [["Na", "4a", 0, 0.0618, 0], ["Na", "4a", 0, 0.3253, 0.2287], ["Pt", "4a", 0, 0.3632, 0.882], ["Se", "4a", 0, 0.0511, 0.2611], ["Se", "4a", 0, 0.2225, 0.503]], "relaxed_in": "r²SCAN", "starting_structure": "a calculated one from the Materials Project"}, "values": {"host_band_gap_eV": 1.83, "stable_charges": [1, -1], "transition_levels": [{"charges": "+1/-1", "above_valence_band_eV": 1.57, "below_conduction_band_eV": 0.25}], "formation_energy_with_fermi_level_at_valence_band_top_eV": {"+1": -0.03, "-1": 3.12}, "formation_energy_with_fermi_level_in_mid_gap_eV": 0.89, "growth_for_these_energies": {"favours_the_defect": "most", "chemical_potentials_from_elements_at_0_K_eV": {"Mg": -2.19, "Na": -1.62}, "in_equilibrium_with": ["solid NaPt₂Se₃ from the Materials Project", "solid MgPt₃ from the Materials Project", "solid MgSe from the Materials Project"]}}, "ground_state": {"method": "r²SCAN", "program": "our DFT code", "energy_above_hull_meV_per_atom": 0, "magnetic_order": "none"}, "notes_on_the_results": {"notes": ["Aligned by the mean electrostatic potential, HSE06's valence-band top lies 0.44 eV below r²SCAN's, and its conduction-band bottom 0.26 eV above r²SCAN's, whose gap is 1.13 eV with the supercell's settings. These values leave out spin–orbit coupling, which narrows the ground state's gap by 0.02 eV. Unless it is said below, a deep level stays put while those edges move, so its depth changes by that edge's shift.", "The level (+1/−1) takes more than one electron at once (negative U), and there the charge 0 lies 0.19 eV higher by a hydrogen-like estimate.", "At a charge of +1, it has 5 Se at 2.73 to 2.90 Å and 3 Pt at 2.98 to 3.41 Å, where Na had 5 Se at 2.95 to 3.06 Å and 3 Pt at 3.13 to 3.50 Å. At a charge of −1, it has 5 Se at 2.72 to 3.18 Å and 2 Pt at 3.04 to 3.11 Å, where Na had 5 Se at 2.95 to 3.06 Å and 3 Pt at 3.13 to 3.50 Å (of which 1 Pt is now 4.66 Å away), and lies 0.3 Å off the site, and one Pt atom has moved 1.6 Å away from the defect's site.", "At a charge of −1 the extra electrons spread widely from each of the search's usual starting structures that settled in PBEsol, whose conduction band lies too low. So four distorted starting structures were relaxed again at a k-point where that band lies 0.21 eV higher. The lowest structure that kept those electrons localised was relaxed in r²SCAN at the usual k-point, and kept them there too.", "With the Fermi level less than 0.03 eV above the valence-band top its energy is below zero, so it would form until it had pushed the Fermi level back.", "The remaining notes are on the crystal's structure and ground state.", "An estimate puts this formula's other structure higher. It rests on a stored DFT result in our DFT code's r²SCAN+rVV10, shifted by a fit to the scale of our DFT code's r²SCAN. Only the shift depends on a structure that a learned potential relaxed."], "on_the_method": {"known_error": "Twenty donors' levels were 0.15 eV from measured ones on average, but the seven deeper than 0.1 eV were 0.4 off and the worst 1.4; formation energies were 0.5 eV off for Schottky and Frenkel pairs, nearly all in halides, and a like calculation of neutral oxygen vacancies was 0.8 eV off."}}, "run_times": {"this_property": ["Our DFT code, r²SCAN single point (10 atoms, 48 k-points): 9 s on 4 vCPUs (AMD EPYC).", "Our DFT code, HSE06 single point with band energies (10 atoms, 96 k-points, bands at 4 k-points): 2.0 min on 16 vCPUs (AMD EPYC).", "Our DFT code, r²SCAN single point with band energies (10 atoms, 96 k-points, bands at 4 k-points): 14 s on 4 vCPUs (AMD EPYC).", "Our DFT code, r²SCAN DFPT Γ-point phonons, permittivity and Born charges with their ground state (10 atoms, 80 k-points, further k-points of its own for the field's response): 51 s on 16 vCPUs (AMD EPYC).", "pydefect, finite-size charge corrections, 12 runs: 2 to 3 s each on 4 vCPUs, summing to 28 s.", "Its runs, timed or not, include those on the perfect crystal, and any on an element, but not those behind its hull of competing phases."]}}